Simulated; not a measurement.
{"formula": "K2InAlSe4", "space_group": "I-4", "property": "band gap", "method": {"name": "HSE06, without phonons or spin–orbit coupling, but for the values that name the coupling", "program": "dft", "known_error": "In our tests on 150 semiconductors to which it gave 1 to 4 eV, HSE06 missed the measured gap by 0.3 eV on average, and was up to about 1 eV too narrow in ionic ones."}, "structure": {"cell": {"a": 7.388, "c": 8.71}, "sites": [["K", "2a", 0, 0, 0], ["K", "2c", 0, 0.5, 0.25], ["In", "2b", 0, 0, 0.5], ["Al", "2d", 0, 0.5, 0.75], ["Se", "8g", 0.1707, 0.2639, 0.6309]], "relaxed_in": "r²SCAN+rVV10", "starting_structure": "a calculated one from the Alexandria database"}, "values": {"band_gap_eV": 2.86, "gap_type": "direct", "valence_top_at": "Γ", "conduction_bottom_at": "Γ", "least_direct_gap_eV": 2.86, "band_gap_with_spin_orbit_eV": 2.83}, "ground_state": {"method": "r²SCAN+rVV10", "program": "dft", "energy_above_hull_meV_per_atom": 50, "band_gap_eV": 2.43, "magnetic_order": "none"}, "notes_on_the_results": {"notes": ["The gap with spin–orbit coupling is HSE06's, less the 0.03 eV that the coupling takes from the gap in r²SCAN on this structure."]}, "run_times": {"this_property": ["HSE06 single point with band energies (8 atoms, 45 k-points, bands at 4 k-points): 10 s on 16 vCPUs (AMD EPYC).", "r²SCAN single point, 2 runs (8 atoms): 10 s (45 k-points) and 11 s (192 k-points) on 4 vCPUs (Intel Xeon).", "r²SCAN single point with band energies, 2 runs (8 atoms, 45 k-points): 10 s (bands at 3 k-points) and 17 s (bands at 41 k-points) on 4 vCPUs (Intel Xeon).", "r²SCAN+SOC single point with band energies (8 atoms, 45 k-points, with a search for the band edges over many further k-points): 13 s on 16 vCPUs (AMD EPYC).", "Together these used 9.3 vCPU-minutes.", "Of these, the runs added for a study of the band edges with spin–orbit coupling (methods run: r²SCAN, r²SCAN+SOC) used 6.7 vCPU-minutes.", "A calculation may also rest on runs that weren't added for it."]}}